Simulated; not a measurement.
{"material": "A free film of monoclinic (P2₁/c) HfO2 with (110) faces, 8 layers of cations thick, at -3% biaxial strain, bare", "series": ["A free film of monoclinic (P2₁/c) HfO2 with (110) faces, 8 layers of cations thick, bare. What changes is the strain.", "A free film of HfO2 with faces that come from the fluorite cube's {110}, 8 layers of cations thick, at -3% biaxial strain, bare. What changes is the phase and its face.", "A free film of a compound in the phase monoclinic (P2₁/c) with (110) faces, 8 layers of cations thick, at -3% biaxial strain, bare. What changes is the compound."], "method": "Plane-wave PAW DFT in VASP 6.6.1, with static nuclei and a 600 eV cutoff, on a neutral periodic film of Hf16O32 with 14 Å of vacuum and a dipole correction. It was cut from the crystal's r²SCAN+rVV10 structure (indexed on a cell of 5.087, 5.183 and 5.249 Å at 90.0°, 99.3° and 90.0°), with a face of 5.091 × 7.044 Å at 96.5°. Energies are on a 2×1 k-mesh that is shifted off Γ. Levels are on a 2×2 one with Γ, which can miss a band's edge, and so are HSE06's energies, as differences from r²SCAN+rVV10's. One-shot HSE06 is HSE06's energy and levels on r²SCAN+rVV10's orbitals, without self-consistency. There is no vibrational energy, substrate or electrode. The learned potential PET-MAD, with an electrostatic term of ours, relaxed 399 arrangements of a face on 2 cuts of the crystal, with the inside held, and then 33 whole films. It also relaxed 3 starts made from the forms that like films take at another thickness or strain, in a smaller cell or in a like compound. With steps from PET-MAD, r²SCAN+rVV10 relaxed 3 structures, and this is the lowest that keeps the phase. The others ended +0.00 and +0.08 eV from it. No larger cell was searched, and no other phase unless this film or a like one fell into it. Every atom was free, with no symmetry. The other functionals' values are single points on that structure and on its crystal's. By our own marks, a film keeps its phase if at most a twentieth of its middle layers' bonds break, as few are new, and as vectors they lie within 0.42 Å of the crystal's on average. A bond that moves by over 1.2 Å counts as broken.", "known_errors": ["r²SCAN+rVV10's bare surface energies, as means over Wulff shapes, against 17 measured on oxides, nearly all by calorimetry on powders: 28% off on average (our mark is 25%), and 7 are too large in size; the changes between them are 79% off (mark 50%), and 37 of 49 go the right way. This missed our marks. The measurements disagree too: monoclinic ZrO2 has 3.45 J/m² by its heat of solution (Radha et al., 2009), and 1.93 by that of adsorbing water (Drazin and Castro, 2015).", "r²SCAN+rVV10's shifts of the outer atoms, against 18 from diffraction on TiO2, Al2O3, MgO and ZnO: 64% off on average (our mark is 40%), and 12 are too large in size; 16 of 18 have the right sign. This missed our marks.", "The crystals' ionisation energies in HSE06, one-shot or self-consistent, against 9 from photoemission on oxides and GaN: 7% off on average (our mark is 10%), and 3 are too large in size; the changes between them are 71% off (mark 50%), and 24 of 27 go the right way. This missed our marks.", "A search with twice the effort, from another seed, found a lower form, by over 0.02 J/m², in 0 of 40 bare films that keep their phase. The largest gain was 0.00 J/m², or 0% of their mean surface energy.", "The records give the forms so found, but a film with no such start may have missed as much.", "In PBEsol, Quantum ESPRESSO's energies for each area differ from VASP's by 1.1% on average, in 82 of our bare films.", "On average over the 348 of our bare HfO2 films that had both, one-shot HSE06 differs from self-consistent HSE06 by 0.3% in the energy for each area, +0.05 eV (+0.6%) in the ionisation energy and +0.13 eV (+2.5%) in the gap.", "Another code, our DFT code, with its own PAW files, puts the polar, antipolar and tetragonal crystals' r²SCAN+rVV10 energies over the monoclinic's within 2.1 meV per cation of VASP's, and within 3.5%."], "thickness_at_the_crystal's_density_nm": 1.47, "r²SCAN+rVV10_phase": "Of the 78 bonds that its middle has as cut, it has broken 0, and it has made 0 new. As vectors they lie 0.09 Å from the crystal's. The coordination there is 6.8. So it keeps its phase.", "energies": {"about": "The film's energy over that of its crystal under the same strain, for the area of its two faces, so it's their mean.", "surface_energy_J_per_m2": {"r²SCAN+rVV10": 2.085, "r²SCAN": 1.826, "PBEsol": 1.681, "LDA": 1.875, "one-shot HSE06": 1.662, "HSE06": 1.655, "spread_as_percent_of_the_main_value": 21}, "the_compound's_usual_phase": "monoclinic (P2₁/c)", "the_film's_energy_over_that_phase's_crystal_meV_per_cation": {"r²SCAN+rVV10": 652.0, "r²SCAN": 597.4, "PBEsol": 542.3, "LDA": 559.6, "one-shot HSE06": 549.1, "HSE06": 547.6}, "its_own_crystal's_part_of_that_meV_per_cation": {"r²SCAN+rVV10": 72.4, "r²SCAN": 89.7, "PBEsol": 74.8, "LDA": 38.4, "one-shot HSE06": 87.1, "HSE06": 87.5}}, "r²SCAN+rVV10_stress": {"about": "The film's stress beyond its crystal's, as the mean of its two faces. It's positive where a face would shrink, and x is along the cell's first axis.", "surface_stress_N_per_m": {"xx": -3.92, "yy": 0.69, "xy": 0.67}, "the_crystal's_own_GPa": {"xx": -8.31, "yy": -15.34, "xy": -0.8}}, "levels_eV": {"the_top's_vacuum_over_the_bottom's": {"r²SCAN+rVV10": 0.0, "r²SCAN": 0.0, "PBEsol": 0.0, "LDA": 0.0, "HSE06": 0.0}, "about_the_edges": "Against the vacuum beside each face. The film's own edges are its last filled and first empty levels, wherever in the film they lie. The crystal's edges are those of the bulk, placed by the mean potential at the middle layers' cations, so they leave out surface states and confinement.", "the_film's_own_edges": {"r²SCAN+rVV10": {"top": {"ionisation_energy": 5.92, "electron_affinity": 1.71}, "bottom": {"ionisation_energy": 5.92, "electron_affinity": 1.71}, "gap": 4.21}, "one-shot HSE06": {"top": {"ionisation_energy": 6.68, "electron_affinity": 1.45}, "bottom": {"ionisation_energy": 6.68, "electron_affinity": 1.45}, "gap": 5.23}, "HSE06": {"top": {"ionisation_energy": 6.61, "electron_affinity": 1.5}, "bottom": {"ionisation_energy": 6.61, "electron_affinity": 1.51}, "gap": 5.1}}, "the_crystal's_edges": {"r²SCAN+rVV10": {"top": {"ionisation_energy": 6.44, "electron_affinity": 1.45}, "bottom": {"ionisation_energy": 6.45, "electron_affinity": 1.45}, "gap": 5.0}, "one-shot HSE06": {"top": {"ionisation_energy": 7.18, "electron_affinity": 0.98}, "bottom": {"ionisation_energy": 7.19, "electron_affinity": 0.98}, "gap": 6.2}, "HSE06": {"top": {"ionisation_energy": 7.13, "electron_affinity": 1.01}, "bottom": {"ionisation_energy": 7.13, "electron_affinity": 1.01}, "gap": 6.12}}}, "r²SCAN+rVV10_structure": {"about": "Coordinations are Hoppe's effective ones, with their weighted bond lengths. An anion's charge is Bader's, with its hydrogens'. A face's anions are those down to 1.2 Å under its outer layer of cations.", "space_group_within_0.05_A": "P-1", "its_cut_leaves_two_like_faces": true, "the_crystal": {"coordination": 6.8, "bond_A": 2.109, "bader_charge_e": 2.64, "anions": ["4 O on 3 cations at 2.07 Å, -1.31 e", "4 O on 4 cations at 2.16 Å, -1.34 e"]}, "layers_of_cations_from_the_top": {"coordination": [5.4, 6.6, 6.8, 6.8, 6.8, 6.8, 6.6, 5.4], "bond_A": [2.042, 2.103, 2.101, 2.106, 2.106, 2.101, 2.103, 2.042], "bader_charge_e": [2.56, 2.62, 2.64, 2.64, 2.64, 2.64, 2.62, 2.56]}, "spacings_between_them_A": [1.341, 2.239, 1.504, 2.145, 1.504, 2.24, 1.341], "their_changes_from_the_crystal's_percent": [-15.1, 7.2, -4.8, 2.7, -4.8, 7.2, -15.1], "each_face's_anions_and_any_foreign_ones_inside": {"top": ["1 O on 2 cations at 1.97 Å, -1.24 e", "4 O on 3 cations at 2.07 Å, -1.29 e"], "bottom": ["1 O on 2 cations at 1.97 Å, -1.24 e", "4 O on 3 cations at 2.07 Å, -1.29 e"]}, "cell_A": [[5.091, 0.0, 0.0], [-0.798, 6.999, 0.0], [0.0, 0.0, 27.2]], "fractional_positions": {"O": "0.4351 0.4682 0.7430; 0.9479 0.4937 0.7412; 0.5787 0.8674 0.7377; 0.0907 0.9699 0.7266; 0.7891 0.2057 0.6917; 0.2976 0.2999 0.6643; 0.9639 0.6946 0.6626; 0.4507 0.6913 0.6588; 0.5218 0.9955 0.6101; 0.0199 0.0142 0.6081; 0.6871 0.3860 0.6053; 0.2024 0.4955 0.5748; 0.8496 0.7213 0.5605; 0.3643 0.8390 0.5296; 0.0392 0.2045 0.5268; 0.5367 0.2190 0.5250; 0.5937 0.5210 0.4750; 0.0911 0.5355 0.4732; 0.7662 0.9009 0.4704; 0.2810 0.0187 0.4395; 0.9282 0.2444 0.4252; 0.4434 0.3539 0.3947; 0.1106 0.7258 0.3919; 0.6086 0.7444 0.3899; 0.6799 0.0487 0.3411; 0.1667 0.0454 0.3374; 0.8329 0.4401 0.3357; 0.3414 0.5342 0.3084; 0.0402 0.7702 0.2734; 0.5521 0.8725 0.2623; 0.1826 0.2464 0.2589; 0.6955 0.2718 0.2570", "Hf": "0.1389 0.2585 0.7289; 0.2388 0.7133 0.7238; 0.6751 0.4636 0.6805; 0.7516 0.9292 0.6736; 0.2172 0.7663 0.5985; 0.3103 0.2364 0.5909; 0.7508 0.9798 0.5429; 0.8353 0.4527 0.5359; 0.2950 0.2872 0.4641; 0.3796 0.7602 0.4571; 0.8201 0.5036 0.4091; 0.9133 0.9736 0.4015; 0.3790 0.8108 0.3264; 0.4554 0.2764 0.3195; 0.8918 0.0268 0.2762; 0.9916 0.4816 0.2711"}}, "run_times": ["a crystal's r²SCAN+rVV10 relaxation in VASP, with steps from PET-MAD (12 atoms): 473 s on 16 vCPUs (AMD EPYC).", "a crystal's r²SCAN+rVV10 relaxation in VASP, with steps from PET-MAD (12 atoms): 1,699 s on 8 vCPUs (AMD EPYC).", "a search of the faces with the learned potential PET-MAD, 3 runs (48 atoms): 133 to 205 s each on 16 vCPUs (AMD EPYC, Intel Xeon).", "a film's r²SCAN+rVV10 relaxation in VASP, with steps from PET-MAD, 3 runs (48 atoms): 239 to 783 s each on 16 vCPUs (AMD EPYC).", "relaxations with the learned potential PET-MAD, 2 runs (48 atoms): 27 to 38 s each on 8 vCPUs (AMD EPYC, Intel Xeon).", "a film's single points in VASP, in r²SCAN+rVV10, r²SCAN, PBEsol and the LDA, with Bader's charges by critic2 (48 atoms): 784 s on 16 vCPUs (AMD EPYC).", "a film's one-shot HSE06 single point in VASP, after one in r²SCAN+rVV10 (48 atoms): 581 s on 16 vCPUs (Intel Xeon).", "a film's HSE06 single point in VASP, after one in r²SCAN+rVV10 (48 atoms): 3,518 s on 32 vCPUs (AMD EPYC).", "a crystal's single points in VASP, in r²SCAN+rVV10, r²SCAN, PBEsol and the LDA, with Bader's charges by critic2, 2 runs (12 atoms): 141 to 161 s each on 8 vCPUs (AMD EPYC).", "a crystal's one-shot HSE06 single point in VASP, after one in r²SCAN+rVV10, 3 runs (12 atoms): 133 to 168 s each on 8 vCPUs (AMD EPYC, Intel Xeon).", "a crystal's HSE06 single point in VASP, after one in r²SCAN+rVV10, 3 runs (12 atoms): 583 to 1,142 s each on 32 vCPUs (AMD EPYC).", "a crystal's single points in VASP, in r²SCAN+rVV10, r²SCAN, PBEsol and the LDA, with Bader's charges by critic2 (12 atoms): 176 s on 16 vCPUs (AMD EPYC)."]}